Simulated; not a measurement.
{"formula": "Ti3CuAl3Ge2", "space_group": "P-62m", "property": "optical response and colour of a metal", "method": {"name": "r²SCAN", "program": "dft", "known_error": "In our tests on 21 metals, its reflectance near 633 nm missed the measured one by 4 percentage points in the median, but by 19 to 28 in copper, TiN and AuAl₂, and in an earlier test by 38 in VN."}, "notes": ["The spectrum is that of independent particles, without local fields or spin–orbit coupling. The free electrons' damping isn't calculated, but taken as 0.1 eV. The transitions between bands are smeared by 0.1 eV, and their lifetimes, which would smooth peaks and dips, are left out.", "A reflectance is a flat surface's at normal incidence, and the colour is that of its mirror reflection in daylight. They and ε are means over polarisations. The film is free-standing and has that mean ε, and the sunlight is AM1.5G. The sphere is far smaller than the wavelength, and a value for a range is a mean over photon energy. The dip is the lowest clear local minimum from 390 to 750 nm, and its place is only rough.", "The lowest plasmon is taken as the first energy at which ε₁ rises through zero with an ε₂ under 2, or under 5 if that zero is sharp. The strongest peak of energy loss can lie far higher. Over 8 eV ε₁ often grazes zero, so the plasmon can be many eV wide, and another zero could have counted. Its energy hasn't been tested against measurement."], "values": {"unscreened_plasma_energy_of_free_electrons_eV": 1.22, "least_unscreened_plasma_energy_over_polarisations_eV": 1.15, "polarisation_of_plasmon_and_onset": "none, as they are those of the mean ε", "lowest_plasmon_eV": 17.51, "interband_onset_eV": null, "reflectance_percent": {"450 nm": 49, "550 nm": 48, "633 nm": 53, "650 nm": 54}, "permittivity_at_633_nm": {"ε1": 1.4, "ε2": 21}, "dip_in_reflectance": {"wavelength_nm": 570, "reflectance_percent": 46}, "interband_ε2": {"0.5 eV": 77, "0.75 eV": 49, "1 eV": 32, "1.25 eV": 27, "1.5 eV": 25, "2 eV": 19, "3 eV": 17, "5 eV": 14}, "colour_CIELAB": {"L*": 75, "a*": 2, "b*": -1, "C*": 2}, "sunlight_absorbed_by_an_opaque_piece_percent": 46, "daylight_through_a_10_nm_film_percent": 24, "width_of_hyperbolic_range_eV": 0.0, "absorption_of_a_small_sphere_in_water_um2_per_um3": {"400 to 700 nm": 12, "700 to 1350 nm": 4.3}, "mean_interband_ε2_from_800_to_2500_nm": 39}, "structure": {"cell": {"a": 6.608, "c": 3.613}, "sites": [["Ti", "3f", 0.3922, 0, 0], ["Cu", "1a", 0, 0, 0], ["Al", "3g", 0.7522, 0, 0.5], ["Ge", "2d", "1/3", "2/3", 0.5]], "relaxed_in": "r²SCAN", "starting_structure": "a calculated one from the Alexandria database"}, "ground_state": {"method": "r²SCAN", "program": "dft", "energy_above_hull_meV_per_atom": 62, "magnetic_order": "none"}, "notes_on_the_results": {"notes": ["The free electrons' plasma energy is 1.22 eV (1.3 across c and 1.2 along c). The mean ε₁ first rises through zero at 3.50 eV, but with an ε₂ of 14 that is too damped to count as a plasmon. The lowest zero that is sharp, or has little loss, is the plasmon at 17.51 eV.", "Up to 8 eV, the mean ε₂ of the transitions between bands has a local peak of 16 at 4.4 eV. It is already over 1 at 0.3 eV, the lowest energy that is looked at, so no onset is given. A clear window, in which it stays under 1 just above the plasmon, is looked for only where the plasmon lies under 5 eV.", "At 633 nm, by axis, ε is −0.75 + 21i across c and 5.7 + 19i along c. Depending on the polarisation, it reflects 55% across c and 49% along c, a contrast of 6 points.", "Between 0.5 and 5 eV, a small sphere of it in water absorbs with its most prominent peak at 3.60 eV, where its cross-section for each volume is 28 μm² per μm³ and ε is 0.12 + 11i for the polarisation that absorbs most. By 5 eV that cross-section has risen further, to 38. The sphere's plasmon needs ε₁ near −3.5 and a small ε₂.", "From 3.90 eV to 4.84 eV, ε₁ is negative for one polarisation and positive for another, and that is the widest of several such stretches. But to count as hyperbolic it has to be larger in size than ε₂ in both, and no such range is 0.05 eV wide. Within that stretch it comes nearest at 4.43 eV, where ε is 2.6 + 17i across c and −2.1 + 14i along c."]}, "run_times": {"this_property": ["r²SCAN single point with independent-particle optics (9 atoms, 588 k-points, 104 bands, k·p interpolation between the k-points): 83 s on 4 vCPUs (Intel Xeon)."]}}